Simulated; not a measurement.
{"formula": "AmSe", "space_group": "Fm-3m", "property": "relaxed structure and formation energy", "method": {"name": "r²SCAN+rVV10", "program": "dft", "known_error": "On compounds of Pa to Cm in our tests, with or without rVV10, it missed over 50 measured formation enthalpies by 0.07 to 0.08 eV per atom and 147 volumes by 2.2% on average."}, "notes": ["DFT took every step of the relaxation. No distortion of lower symmetry was looked for, except any that an order of spins or orbitals brings, so the crystal may be unstable against one.", "The values with spin–orbit coupling rest on a further run, with no atom moved and the spins started along c. All the others leave it out. With Pa to Cm we haven't tested the coupling's effect on the formation energy against measurement, and it can differ much between functionals and between programs.", "The hull is built from a list of measured and predicted phases of these elements, in the same method. Most of those were relaxed by a learned potential and then loosely by DFT, which in a few left the potential's cell as it was.", "In our tests the cohesive energies of Th to Cm missed by up to 1 eV per atom.", "The density takes Am's mass number as 243.", "The states at the Fermi level are averaged over about 0.1 eV.", "Our list of phases has no other structure of this formula, so none was compared.", "Nearly all the compounds of Am from which the hull is built are copies of like elements' compounds, so a missing competing phase is likelier than usual.", "A partly filled 5f shell has several states in r²SCAN, and a calculation can end in one that is up to 0.1 eV per atom above the lowest, with another gap and another ranking of the magnetic orders. In our tests, r²SCAN's volumes for metals with moments on americium ran from 4 to 15% too large. In our tests against measurement, r²SCAN bound trivalent americium too weakly, by about 0.8 eV for each Am atom, and tetravalent by 0.4. So it can make americium divalent where it really isn't.", "The moments on americium are the spins alone, without the orbital moment. In trivalent americium, the usual kind, the orbital moment cancels the spin, so americium may really have no moment.", "Americium has no stable isotope, so this crystal is radioactive.", "r²SCAN+rVV10 can give a metal moments that are too large, or that the real one lacks, and can choose the wrong order."], "structure": {"cell": {"a": 5.998}, "sites": [["Am", "4a", 0, 0, 0], ["Se", "4b", 0.5, 0.5, 0.5]], "relaxed_in": "r²SCAN+rVV10", "before_relaxation": {"source": "a guess, made by putting other elements into another crystal's structure, with its cell estimated from like compounds, by learned potentials and a fit to DFT's volumes", "space_group": "Fm-3m", "cell": {"a": 6.052}, "sites": [["Am", "4a", 0, 0, 0], ["Se", "4b", 0.5, 0.5, 0.5]]}}, "values": {"formation_energy_eV_per_atom": -2.108, "energy_above_hull_meV_per_atom": 0, "cohesive_energy_eV_per_atom": 4.77, "band_gap_eV": 0.0, "states_at_fermi_level_per_eV_per_atom": 0.28, "unenhanced_sommerfeld_coefficient_mJ_per_K2_per_mol_of_atoms": 0.66, "density_g_per_cm3": 9.91, "volume_Å3_per_atom": 26.97, "magnetic_order": "ferromagnetic", "kind_of_order_is_decided_in_this_method": true, "net_moment_μB_per_formula_unit": 6.97, "formation_energy_with_spin_orbit_eV_per_atom": -2.064, "band_gap_with_spin_orbit_eV": 0.0, "states_at_fermi_level_with_spin_orbit_per_eV_per_atom": 0.38, "dimensions_of_bonding": 3, "is_polar": false, "nearest_neighbours_Å": {"Am–Se": 3.0}, "neighbours": {"Am": "6 Se at 3.00 Å [AmSe₆ octahedron]", "Se": "6 Am at 3.00 Å"}, "lowest_mixture_of_other_formulas": [{"formula": "Am5Se6", "space_group": "C2/m", "share_of_atoms": 0.5, "formation_energy_eV_per_atom": -2.026, "structure_is_by_analogy": true}, {"formula": "Am6Se5", "space_group": "C2/m", "share_of_atoms": 0.5, "formation_energy_eV_per_atom": -1.832, "structure_is_by_analogy": true}], "energy_above_that_mixture_meV_per_atom": -179}, "notes_on_the_results": {"notes": ["Through its 6 Se, Am shares edges with 12 Am, and corners with 6 Am (Am–Se–Am 180°).", "The formation energy is relative to double hcp Am (antiferromagnetic in r²SCAN+rVV10, unlike the real metal) and trigonal Se.", "The relaxed crystal is itself among the listed phases, one built by analogy with a form of EuSe.", "It has no gap, as the valence and conduction bands overlap, by at least 0.61 eV. DFT can miss strong correlation in the 5f bands of americium, so the real states at the Fermi level may be quite different.", "With spin–orbit coupling it has no gap, as the valence and conduction bands, of both spins together, overlap by at least 0.87 eV. Without it there is none, as they overlap by at least 0.48 eV. The two overlaps come from different k-points, so a change in them needn't all be the coupling's."]}, "run_times": {"relaxation_and_ground_state": ["r²SCAN+rVV10 single point, 6 runs (spin-polarised): from 7 s (2 atoms, 6×6×6 k-mesh) to 46 s (8 atoms, 256 k-points, light settings) on 4 vCPUs (Intel Xeon), summing to 2.1 min.", "r²SCAN+rVV10 single point (8 atoms, 1,024 k-points, spin-polarised): 40 s on 16 vCPUs (Intel Xeon).", "r²SCAN+rVV10 relaxation (2 atoms, 12×12×12 k-mesh, spin-polarised, 6 steps): 85 s on 4 vCPUs (Intel Xeon).", "r²SCAN+rVV10 relaxation, 4 runs (spin-polarised): from 20 s (4 atoms, 392 k-points, 4 steps) to 64 s (8 atoms, 196 k-points, 5 steps) on 16 vCPUs (Intel Xeon), summing to 2.7 min.", "r²SCAN+rVV10 single point with band energies, 3 runs (2 atoms, 16×16×16 k-mesh, spin-polarised): from 28 s (bands at 145 k-points) to 47 s (bands at 413 k-points) on 4 vCPUs (Intel Xeon), summing to 1.7 min.", "r²SCAN+rVV10 single point with density of states (2 atoms, 14×14×14 k-mesh, spin-polarised): 26 s on 4 vCPUs (Intel Xeon).", "r²SCAN+rVV10+SOC single point with density of states (2 atoms, 14×14×14 k-mesh): 1.9 min on 16 vCPUs (Intel Xeon).", "r²SCAN+rVV10+SOC single point with band energies (2 atoms, 14×14×14 k-mesh, bands at 12 k-points): 4.0 min on 4 vCPUs (Intel Xeon).", "Together these used 2.1 vCPU-hours."]}}